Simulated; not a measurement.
{"formula": "Tl2SnF6", "space_group": "P-3m1", "property": "Mössbauer parameters", "of": {"nucleus": "119Sn"}, "method": {"name": "r²SCAN", "program": "dft", "known_error": "In our tests its isomer shifts missed 27 measured ones by 0.12 mm/s on average, and its splittings were typically a quarter off, and too large for tin(II)."}, "notes": ["The parameters are for atoms at rest. Velocities are for the γ ray of 23.87 keV. The splitting has the sign of eQVzz, for the excited level's tabulated quadrupole moment Q of −132 mb (Stone, IAEA, INDC(NDS)-0833, 2021).", "The isomer shift is against CaSnO₃ or SnO₂, from the density at the nucleus by a straight line that is fitted to the measured shifts of 27 sites. How well it ranks similar crystals hasn't been tested.", "Spin–orbit coupling is left out, which can move the gradients at and beside Tl and Sn. In our tests it moved some heavy elements' by next to nothing, and Bi's in Bi₂Se₃ by over half.", "The remaining notes are on the crystal's structure and ground state.", "Without spin–orbit coupling, the gap in r²SCAN of a halide of Tl or Pb is typically about 10% too narrow.", "With spin–orbit coupling a gap in r²SCAN is usually too narrow, so it needn't be nearer the real one than the gap without."], "caution": "The crystal's structure or ground state is in some doubt; see the notes after the results.", "structure": {"cell": {"a": 6.042, "c": 4.798}, "sites": [["Tl", "2d", "1/3", "2/3", 0.3124], ["Sn", "1a", 0, 0, 0], ["F", "6i", 0.1574, 0.8426, 0.7715]], "relaxed_in": "r²SCAN", "starting_structure": "a calculated one from the Materials Project"}, "values": {"sites": {"Sn": {"isomer_shift_mm_per_s": -0.22, "quadrupole_splitting_mm_per_s": -0.22, "Vzz_1e21_V_per_m2": 2.62, "asymmetry": 0, "Vzz_axis": "along c"}}}, "ground_state": {"method": "r²SCAN", "program": "dft", "energy_above_hull_meV_per_atom": 0, "magnetic_order": "none"}, "notes_on_the_results": {"notes": ["By Löwdin's projections, Sn's valence shell holds 0.72 s and 1.25 p electrons, of which the p orbital along the axis of Vzz holds 0.40 electrons, and the two across it 0.43 each on average. These counts move charge from anions to cations, so they compare only between sites with like neighbours, and to about 0.03 electron. In our tests an imbalance of under 0.2 electron followed the gradient poorly. In a few test crystals an s electron was worth about +3.6 mm/s of shift, and a p electron −0.4.", "The remaining notes are on the crystal's structure and ground state.", "Learned potentials relaxed some other structures of this formula and put them higher, and DFT didn't calculate them, so one may still be lower."]}, "run_times": {"this_property": ["r²SCAN single point with electric field gradients (9 atoms, 252 k-points): 5 s on 4 vCPUs (AMD EPYC).", "r²SCAN single point (9 atoms, 252 k-points): 9 s on 4 vCPUs (AMD EPYC).", "Together these used 56 vCPU-seconds."]}}